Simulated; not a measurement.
{"formula": "La2PdPt3Ga2", "space_group": "P3m1", "property": "electric field gradients and quadrupole couplings", "method": {"name": "r²SCAN", "program": "our DFT code", "known_error": "These runs use's own PAW data, which differ from the ground state's."}, "notes": ["The gradients are for atoms at rest. Vzz is the tensor's principal value of largest size. A coupling is the size of eQVzz/h, for the isotope's tabulated quadrupole moment Q (Stone, IAEA, INDC(NDS)-0833, 2021). A site's number counts its element's sites in the structure's order.", "Spin–orbit coupling is left out, which can move the gradients at and beside Pt. In our tests it moved some heavy elements' by next to nothing, and Bi's in Bi₂Se₃ by over half."], "structure": {"cell": {"a": 4.403, "c": 9.871}, "sites": [["La", "1a", 0, 0, 0], ["La", "1b", "1/3", "2/3", 0.4946], ["Pd", "1a", 0, 0, 0.6801], ["Pt", "1a", 0, 0, 0.3221], ["Pt", "1b", "1/3", "2/3", 0.182], ["Pt", "1b", "1/3", "2/3", 0.8079], ["Ga", "1c", "2/3", "1/3", 0.248], ["Ga", "1c", "2/3", "1/3", 0.7549]], "relaxed_in": "r²SCAN", "starting_structure": "a calculated one from the Open Quantum Materials Database"}, "values": {"sites": {"La1": {"Vzz_1e21_V_per_m2": -11.0, "asymmetry": 0.0, "isotope": "139La", "quadrupole_coupling_size_MHz": 54.8, "highest_NQR_line_MHz": 11.7}, "La2": {"Vzz_1e21_V_per_m2": -9.55, "asymmetry": 0.0, "isotope": "139La", "quadrupole_coupling_size_MHz": 47.6, "highest_NQR_line_MHz": 10.2}, "Pd": {"Vzz_1e21_V_per_m2": 6.27, "asymmetry": 0.0, "isotope": "105Pd", "quadrupole_coupling_size_MHz": 100, "highest_NQR_line_MHz": 30.0}, "Pt1": {"Vzz_1e21_V_per_m2": 14.1, "asymmetry": 0.0, "Vzz_axis": "along c"}, "Pt2": {"Vzz_1e21_V_per_m2": 19.1, "asymmetry": 0.0, "Vzz_axis": "along c"}, "Pt3": {"Vzz_1e21_V_per_m2": 22.6, "asymmetry": 0.0, "Vzz_axis": "along c"}, "Ga1": {"Vzz_1e21_V_per_m2": 8.24, "asymmetry": 0.0, "isotope": "69Ga", "quadrupole_coupling_size_MHz": 34.1, "highest_NQR_line_MHz": 17.0}, "Ga2": {"Vzz_1e21_V_per_m2": 9.92, "asymmetry": 0.0, "isotope": "69Ga", "quadrupole_coupling_size_MHz": 41.0, "highest_NQR_line_MHz": 20.5}}}, "ground_state": {"method": "r²SCAN", "program": "our DFT code", "energy_above_hull_meV_per_atom": 39, "magnetic_order": "none"}, "notes_on_the_results": {"notes": ["By Löwdin's projections in our DFT code, Pt1's d orbitals hold 9.01 electrons, and dxy + dx²−y² − (dxz + dyz)/2 − dz² is −0.08, with z along the axis of Vzz; Pt2's d orbitals hold 9.02 electrons, and dxy + dx²−y² − (dxz + dyz)/2 − dz² is −0.09, with z along the axis of Vzz; Pt3's d orbitals hold 9.02 electrons, and dxy + dx²−y² − (dxz + dyz)/2 − dz² is −0.09, with z along the axis of Vzz. These counts move charge from anions to cations, so they compare only between sites with like neighbours, and to about 0.03 electron. A positive imbalance makes Vzz more positive, but uneven p orbitals, which aren't counted, often outweigh it.", "The gradient at Pd, Pt1, Pt2 and Pt3 is what is left of large parts that cancel. In our repeats of gradients over 0.3 × 10²¹ V/m² that passed our other checks, our DFT code's and VASP's sizes differed by over a quarter at 3 of 36 sites of Pd.", "At La1, La2, Pd, Ga1 and Ga2, a coarser mesh of k-points may change the gradient by up to a quarter, or by 0.04 × 10²¹ V/m² where it is small.", "We haven't compared a gradient at Pt1, Pt2 and Pt3 with measurement, so the known error doesn't cover it."]}, "run_times": {"this_property": ["Our DFT code, r²SCAN single point with electric field gradients (8 atoms, 3,087 k-points): 3.6 min on 4 vCPUs (Intel Xeon).", "Our DFT code, r²SCAN single point with electric field gradients on a coarser k-mesh as a check (8 atoms, 1,125 k-points): 66 s on 4 vCPUs (Intel Xeon).", "Our DFT code, r²SCAN single point (8 atoms, 605 k-points): 61 s on 4 vCPUs (Intel Xeon).", "Together these used 23 vCPU-minutes."]}}